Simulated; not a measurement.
{"formula": "Rb3Zn2PdF9", "space_group": "P-3m1", "property": "altermagnetism and spin splitting", "method": {"name": "r²SCAN", "program": "dft", "known_error": "Its classing of a given order agreed with a second analysis for all 137 antiferromagnets in our tests, so it is as sure as the calculated order and structure."}, "notes": ["These values belong to the calculated collinear order, which may well not be the real one, and another order would have others.", "The remaining notes are on the crystal's structure and ground state.", "r²SCAN can choose the wrong magnetic order, or give one to a crystal that really has none."], "caution": "The crystal's structure or ground state is in some doubt; see the notes after the results.", "values": {"is_altermagnet": false, "largest_spin_moment_within_a_sphere_μB": 1.4}, "structure": {"cell": {"a": 5.898, "c": 7.242}, "sites": [["Rb", "1a", 0, 0, 0], ["Rb", "2d", "1/3", "2/3", 0.3362], ["Zn", "2d", "1/3", "2/3", 0.8427], ["Pd", "1b", 0, 0, 0.5], ["F", "3e", 0.5, 0, 0], ["F", "6i", 0.1729, 0.8271, 0.6767]], "relaxed_in": "r²SCAN", "starting_structure": "a calculated one from the Alexandria database"}, "ground_state": {"method": "r²SCAN", "program": "dft", "energy_above_hull_meV_per_atom": 9, "magnetic_order": "antiferromagnetic"}, "notes_on_the_results": {"notes": ["In the calculated order, spins are opposed in 2/3 of the Pd–Pd pairs at 5.90 Å and in none at 7.24 Å. The real crystal's pattern can be another.", "It isn't an altermagnet, since a translation takes one spin's atoms to the other's, which makes the two spins' bands the same at every k-point. None of the orders that were searched is one.", "The remaining notes are on the crystal's structure and ground state.", "A non-collinear magnetic order, of which none was calculated, is likely to be lower.", "Without a U, the gap in r²SCAN of a compound with moments on an open d shell can be several times too narrow."]}}